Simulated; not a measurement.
{"formula": "SrLaAu2", "space_group": "Amm2", "property": "optical response and colour of a metal", "method": {"name": "r²SCAN", "program": "dft", "known_error": "In our tests on 21 metals, its reflectance near 633 nm missed the measured one by 4 percentage points in the median, but by 19 to 28 in copper, TiN and AuAl₂, and in an earlier test by 38 in VN."}, "notes": ["The spectrum is that of independent particles, without local fields or spin–orbit coupling. The free electrons' damping isn't calculated, but taken as 0.1 eV. The transitions between bands are smeared by 0.1 eV, and their lifetimes, which would smooth peaks and dips, are left out.", "A reflectance is a flat surface's at normal incidence, and the colour is that of its mirror reflection in daylight. They and ε are means over polarisations. The film is free-standing and has that mean ε, and the sunlight is AM1.5G. The sphere is far smaller than the wavelength, and a value for a range is a mean over photon energy.", "r²SCAN puts the filled d bands of Au too high, so any transitions from them begin too low, in a true metal by some tenths of an eV. r²SCAN misplaces the f levels of La, so the transitions from or to them are unreliable.", "The lowest plasmon is taken as the first energy at which ε₁ rises through zero with an ε₂ under 2, or under 5 if that zero is sharp. The strongest peak of energy loss can lie far higher. Over 8 eV ε₁ often grazes zero, so the plasmon can be many eV wide, and another zero could have counted. Its energy hasn't been tested against measurement."], "caution": "The crystal's structure or ground state is in some doubt; see the notes after the results.", "structure": {"cell": {"a": 4.868, "b": 4.095, "c": 11.373}, "sites": [["Sr", "2a", 0, 0, 0], ["La", "2b", 0.5, 0, 0.2703], ["Au", "2a", 0, 0, 0.7235], ["Au", "2b", 0.5, 0, 0.5551]], "relaxed_in": "r²SCAN", "starting_structure": "a calculated one from the Alexandria database"}, "values": {"unscreened_plasma_energy_of_free_electrons_eV": 4.03, "least_unscreened_plasma_energy_over_polarisations_eV": 2.94, "polarisation_of_plasmon_and_onset": "along a", "lowest_plasmon_eV": 9.11, "interband_onset_eV": null, "reflectance_percent": {"450 nm": 36, "550 nm": 51, "633 nm": 60, "650 nm": 61}, "permittivity_at_633_nm": {"ε1": -6.0, "ε2": 8.1}, "interband_ε2": {"0.5 eV": 75, "0.75 eV": 50, "1 eV": 31, "1.25 eV": 18, "1.5 eV": 14, "2 eV": 7.8, "3 eV": 4.9, "5 eV": 5.9}, "plasmonic_quality_−ε1/ε2_at_633_nm": 0.74, "colour_CIELAB": {"L*": 77, "a*": 1, "b*": 16, "C*": 16}, "sunlight_absorbed_by_an_opaque_piece_percent": 38, "daylight_through_a_10_nm_film_percent": 49, "width_of_hyperbolic_range_eV": 0.0, "absorption_of_a_small_sphere_in_water_um2_per_um3": {"400 to 700 nm": 36, "700 to 1350 nm": 6.4}, "mean_interband_ε2_from_800_to_2500_nm": 36}, "ground_state": {"method": "r²SCAN", "program": "dft", "energy_above_hull_meV_per_atom": 23, "magnetic_order": "none"}, "notes_on_the_results": {"notes": ["The free electrons' plasma energy is 4.03 eV (4.9 along a, 4.1 along b and 2.9 along c). The plasmon is given for light polarised along a, where the crystal conducts best. That polarisation's ε₁ first rises through zero at 2.64 eV, but with an ε₂ of 4.0 that is too damped to count as a plasmon. With such a loss a zero counts only if its width is under a fifth of its energy, and this one's width is 0.93 eV. The lowest zero that is sharp, or has little loss, is the plasmon at 9.11 eV. By axis, the lowest plasmons are: none under 8 eV (a zero at 2.64 eV is too damped) along a, none under 8 eV (a zero at 3.49 eV is too damped) along b and 4.07 eV (a zero at 0.31 eV is too damped) along c.", "Up to 8 eV, the mean ε₂ of the transitions between bands has local peaks of 75 at 0.5 eV, 6.4 at 3.3 eV and 6.3 at 5.5 eV. For light polarised along a, the ε₂ of the transitions between bands is already over 1 at 0.3 eV, the lowest energy that is looked at, so no onset is given. A clear window, in which it stays under 1 just above the plasmon, is looked for only where the plasmon lies under 5 eV.", "At 633 nm, by axis, ε is −5.7 + 6.4i along a, −7.7 + 7.9i along b and −4.7 + 10i along c. Depending on the polarisation, it reflects 60% along a, 65% along b and 54% along c, a contrast of 10 points by the unrounded values.", "Between 0.5 and 5 eV, a small sphere of it in water absorbs with its most prominent peak at 2.71 eV, where its cross-section for each volume is 46 μm² per μm³ and ε is −3.1 + 4.9i for the polarisation that absorbs most. The sphere's plasmon needs ε₁ near −3.5 and a small ε₂.", "From 2.64 eV to 4.07 eV, ε₁ is negative for one polarisation and positive for another, and that is the widest of several such stretches. But to count as hyperbolic it has to be larger in size than ε₂ in both, and no such range is 0.05 eV wide. Within that stretch it comes nearest at 2.94 eV, where ε is 2.3 + 5.0i along a, −1.8 + 3.9i along b and 0.66 + 5.3i along c.", "The remaining notes are on the crystal's structure and ground state.", "Learned potentials relaxed some other structures of this formula and put them higher, and DFT didn't calculate them, so one may still be lower."]}, "run_times": {"this_property": ["r²SCAN single point with independent-particle optics (4 atoms, 576 k-points, 80 bands, k·p interpolation between the k-points): 87 s on 4 vCPUs (AMD EPYC)."]}}